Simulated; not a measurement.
{"material": "amorphous SiO₂/largely crystalline HfO₂ with an oxide layer of 75% Ti and 25% Li", "family": "dipole layers between amorphous silica and largely crystalline hafnia", "design": {"dopant": "Li", "codopant": "Ti", "share": 75}, "added_cations_1e14_per_cm2": {"Li": 1.81, "Ti": 5.44}, "method": "Learned potentials made this structure. NEP89 quenched the two films, and PET-MAD relaxed them, and then, with every mass set to 25 u, melted the middle of the stack at 5000 K, held it at 3200 K for 4.5 ps, cooled it to 1400 K in 9 ps and then to 100 K, and relaxed it. r²SCAN at 500 eV (PAW, Γ point, dipole correction) then relaxed it for up to 12 steps, towards 0.12 eV/Å. Atoms tagged 0 stayed where the potentials put them, and those tagged 2 moved as one body. The undoped stacks' and crystalline oxides' values were calculated beforehand in the DFT code, with the same PAW files. A threshold shift is the vacuum step of a blank, which is the same stack with a layer of HfO₂, less this stack's.", "check_against_measurements": "This method missed its check: for six elements, differences between mean shifts were 0.32 V off, where 0.25 was allowed and predicting no change gives 0.44. That supports a large change's direction, and not its size. The other quantities are unchecked. No measured shift was compared for Li. Measured with Ti alone, in other stacks: about +0.25 V for 1 nm of its oxide (Maeng et al., Applied Physics Letters 96, 082905, 2010).", "limits": "There is no silicon channel, gate metal or fixed charge, and the layer was put at the interface by hand. The potentials have no explicit long-range electrostatics. PET-MAD's energies favour large dipoles more than r²SCAN's do, so it probably exaggerates differences between layers. The slab's free faces can set its gap. The melt's height is fixed by an assumed volume for each oxide, which the added thickness mostly repeats.", "note": "This is one small glass. Its step scatters from glass to glass by 0.6 to 1.2 V, depending on the layer, so only the mean of many is a prediction. A state's shares are as the DFT code divides it among the atoms, and another division would give other shares.", "zero_of_the_shifts": "The blank only adds HfO₂ to HfO₂, which should shift nothing, yet its vacuum step lies 0.26 ± 0.05 V from that of the stack with no layer, for an unknown cause. So the zero of these shifts is unsure by about that much, and those from the blank were mostly more negative than the measured ones.", "threshold_shift_of_all_cells_V": {"mean": -0.454, "standard_error": 0.077, "cells": 128, "mean_from_the_stack_with_no_layer": -0.189}, "r2SCAN": {"vacuum_step_hafnia_less_silica_eV": -1.999, "slab_gap_eV": 3.219, "highest_filled_state_shares": {"O": 0.93, "Si": 0.03, "Hf": 0.0, "Li": 0.03, "Ti": 0.01}, "lowest_empty_state_shares": {"O": 0.19, "Si": 0.0, "Hf": 0.03, "Li": 0.0, "Ti": 0.77}, "threshold_shift_V": 0.318, "largest_force_left_eV_per_angstrom": 0.102, "dopants": {"Li": {"effective_coordination_number": 2.7, "oxygen_bond_angstrom": 1.916, "share_of_its_oxygens_on_Si": 1.0, "share_of_its_oxygens_on_Hf": 0.0}, "Ti": {"effective_coordination_number": 4.0, "oxygen_bond_angstrom": 1.847, "share_of_its_oxygens_on_Si": 0.32, "share_of_its_oxygens_on_Hf": 0.55}}, "Si_O_Si_bridges": 41, "oxygens_on_one_Si": 15, "O_O_bonds": 0}, "structure_from_the_learned_potentials": {"cell_angstrom": [10.5, 10.5, 29.0], "elements": "O O Si O O Si O Si Si O O O Si O O O O O O O O O O Si O O O O O Si Si O Si Si O O O O Si O O O O Si Si O Si Si Si O O Si Si O Si O O O Si O O O Si O Si O O Si O O O Si O O Hf O O O Hf O Hf O O O O O O Hf O O Hf O O O O O Hf O Hf O Hf O Hf O Hf Hf O Hf Hf Hf O Hf O O Hf O O Hf O Hf O Hf O O O O O O O O Hf Hf O Hf O O O O Hf O Hf O O O O O Li O Ti Ti Ti O Li O O O Ti O O O O Ti Ti O O", "tags": "101110010000011110111100011001100101111000100010100000101101001000011010121221211211122112111121122211222212222121212122112212211112111222211212111111111111111111111", "positions_angstrom": [[7.139, 8.326, 11.834], [4.267, 9.809, 9.032], [9.091, 1.303, 10.762], [7.221, 2.149, 14.436], [5.086, 7.815, 13.302], [1.011, 0.326, 6.984], [6.202, 9.382, 7.111], [2.265, 9.337, 12.432], [4.406, 6.244, 7.453], [1.91, 1.123, 5.883], [3.037, 5.492, 7.844], [6.726, 3.792, 5.423], [10.164, 8.204, 6.872], [0.996, 6.484, 10.435], [3.659, 9.909, 12.98], [7.876, 1.006, 16.733], [8.296, 1.868, 12.032], [7.624, 4.59, 7.842], [2.16, 9.539, 10.795], [5.035, 7.56, 16.085], [0.203, 1.646, 10.739], [1.084, 9.976, 13.401], [8.337, 10.475, 8.102], [10.288, 6.881, 9.413], [7.386, 8.302, 9.15], [1.748, 3.696, 9.572], [8.78, 10.152, 10.698], [5.408, 3.419, 7.705], [9.9, 5.67, 8.407], [1.198, 6.507, 12.076], [6.432, 7.129, 12.756], [10.489, 1.35, 7.69], [3.357, 1.663, 6.41], [1.66, 2.402, 10.594], [8.288, 2.269, 6.77], [10.496, 3.82, 13.423], [2.104, 2.707, 12.149], [2.265, 3.624, 14.704], [8.158, 8.618, 10.579], [9.252, 4.658, 5.92], [2.946, 2.609, 7.691], [0.332, 9.541, 6.258], [8.177, 7.87, 16.478], [2.288, 4.052, 8.019], [7.985, 3.82, 6.451], [8.599, 2.178, 9.406], [6.687, 4.492, 11.666], [4.647, 9.438, 7.49], [2.794, 10.352, 9.56], [0.233, 6.815, 6.236], [1.908, 10.267, 8.208], [6.268, 4.406, 8.695], [8.918, 1.454, 8.008], [4.84, 5.424, 6.087], [9.602, 4.604, 18.729], [10.433, 8.205, 8.486], [2.058, 5.213, 12.528], [6.49, 3.916, 10.168], [7.622, 9.087, 7.765], [9.217, 7.399, 10.546], [4.16, 0.255, 6.637], [5.475, 5.844, 8.662], [6.868, 1.93, 12.862], [4.175, 7.852, 7.243], [10.364, 5.351, 6.875], [8.543, 8.26, 6.712], [1.026, 4.237, 7.018], [1.597, 3.839, 13.228], [6.044, 3.343, 12.577], [4.233, 2.712, 5.493], [8.23, 4.709, 12.078], [5.255, 3.833, 6.108], [9.046, 3.112, 18.148], [6.764, 0.783, 23.516], [7.404, 2.748, 19.591], [6.767, 4.282, 23.526], [1.512, 0.781, 23.517], [8.747, 4.988, 15.318], [2.808, 9.523, 23.148], [10.447, 0.235, 16.139], [7.129, 6.173, 19.55], [9.534, 2.531, 21.757], [5.707, 0.614, 19.915], [2.775, 8.837, 15.338], [2.998, 4.205, 19.617], [9.205, 7.783, 23.569], [6.812, 6.029, 21.565], [4.755, 4.379, 18.094], [3.018, 0.895, 19.466], [6.809, 9.533, 21.559], [1.933, 5.965, 19.428], [5.98, 6.145, 17.906], [3.419, 5.957, 17.893], [5.692, 7.796, 19.871], [6.813, 2.539, 21.562], [0.945, 2.409, 17.521], [9.734, 7.737, 18.142], [1.56, 6.027, 21.565], [2.811, 2.527, 23.15], [6.764, 7.784, 23.518], [7.318, 9.684, 19.557], [5.772, 4.396, 19.874], [8.06, 9.529, 23.143], [4.28, 9.525, 21.757], [0.146, 0.781, 22.043], [8.061, 2.529, 23.147], [6.165, 9.563, 17.85], [8.061, 6.03, 23.15], [2.809, 6.025, 23.152], [0.146, 7.78, 22.044], [3.954, 7.777, 23.575], [4.645, 0.782, 18.178], [3.959, 4.275, 23.577], [0.306, 5.761, 18.161], [5.395, 7.777, 22.047], [0.42, 7.783, 19.919], [4.283, 6.027, 21.764], [9.709, 1.06, 17.839], [1.512, 7.777, 23.52], [0.149, 4.28, 22.047], [3.496, 2.742, 17.567], [1.874, 9.441, 19.299], [9.205, 0.777, 23.568], [9.532, 9.531, 21.751], [2.969, 7.723, 19.609], [3.953, 0.772, 23.57], [1.563, 2.537, 21.563], [10.321, 6.484, 12.965], [0.361, 4.116, 19.853], [3.58, 9.544, 17.959], [4.504, 7.726, 18.126], [5.4, 4.279, 22.051], [5.147, 1.25, 16.191], [1.87, 2.521, 19.399], [0.466, 0.755, 19.608], [4.285, 2.53, 21.763], [1.559, 9.528, 21.561], [9.208, 4.278, 23.57], [5.394, 0.777, 22.045], [8.283, 7.809, 19.655], [7.236, 6.011, 16.027], [1.516, 4.28, 23.525], [8.404, 4.534, 19.985], [9.533, 6.03, 21.76], [8.292, 0.989, 19.616], [6.278, 9.614, 15.084], [5.434, 9.589, 12.235], [5.962, 5.928, 11.775], [9.225, 5.14, 13.545], [6.548, 2.304, 16.099], [7.415, 9.633, 16.418], [7.299, 6.56, 13.999], [4.104, 1.229, 12.713], [8.491, 5.751, 17.945], [8.881, 9.644, 18.123], [6.044, 2.538, 18.168], [2.245, 2.557, 16.18], [5.89, 0.774, 12.475], [2.104, 7.739, 12.536], [2.836, 1.374, 10.116], [0.899, 8.798, 17.674], [1.372, 10.016, 15.22], [4.554, 8.728, 14.796], [2.457, 0.988, 15.487], [6.013, 4.226, 16.285]]}, "structure_after_r2SCAN": {"cell_angstrom": [10.5, 10.5, 29.0], "elements": "O O Si O O Si O Si Si O O O Si O O O O O O O O O O Si O O O O O Si Si O Si Si O O O O Si O O O O Si Si O Si Si Si O O Si Si O Si O O O Si O O O Si O Si O O Si O O O Si O O Hf O O O Hf O Hf O O O O O O Hf O O Hf O O O O O Hf O Hf O Hf O Hf O Hf Hf O Hf Hf Hf O Hf O O Hf O O Hf O Hf O Hf O O O O O O O O Hf Hf O Hf O O O O Hf O Hf O O O O O Li O Ti Ti Ti O Li O O O Ti O O O O Ti Ti O O", "tags": "101110010000011110111100011001100101111000100010100000101101001000011010121221211211122112111121122211222212222121212122112212211112111222211212111111111111111111111", "positions_angstrom": [[7.208, 8.488, 11.786], [4.267, 9.809, 9.032], [9.178, 1.315, 10.717], [7.414, 2.101, 14.292], [5.173, 7.839, 13.153], [1.011, 0.326, 6.984], [6.202, 9.382, 7.111], [2.404, 9.301, 12.394], [4.406, 6.244, 7.453], [1.91, 1.123, 5.883], [3.037, 5.492, 7.844], [6.726, 3.792, 5.423], [10.164, 8.204, 6.872], [1.055, 6.501, 10.367], [3.792, 9.98, 12.803], [8.122, 1.137, 16.575], [8.418, 1.904, 11.984], [7.624, 4.59, 7.842], [2.111, 9.572, 10.785], [5.472, 7.605, 15.872], [0.284, 1.651, 10.686], [1.257, 9.792, 13.477], [8.337, 10.475, 8.102], [10.288, 6.881, 9.413], [7.386, 8.302, 9.15], [1.78, 3.704, 9.572], [8.896, 10.17, 10.642], [5.408, 3.419, 7.705], [9.9, 5.67, 8.407], [1.396, 6.499, 11.976], [6.552, 7.221, 12.616], [10.489, 1.35, 7.69], [3.357, 1.663, 6.41], [1.736, 2.386, 10.543], [8.288, 2.269, 6.77], [10.699, 3.804, 13.335], [2.259, 2.65, 12.081], [2.535, 3.611, 14.55], [8.23, 8.667, 10.528], [9.252, 4.658, 5.92], [2.946, 2.609, 7.691], [0.332, 9.541, 6.258], [8.492, 7.994, 16.234], [2.288, 4.052, 8.019], [7.985, 3.82, 6.451], [8.599, 2.178, 9.406], [6.888, 4.577, 11.572], [4.647, 9.438, 7.49], [2.797, 10.338, 9.549], [0.233, 6.815, 6.236], [1.908, 10.267, 8.208], [6.268, 4.406, 8.695], [8.918, 1.454, 8.008], [4.84, 5.424, 6.087], [9.949, 4.74, 18.458], [10.433, 8.205, 8.486], [2.248, 5.177, 12.368], [6.52, 3.889, 10.156], [7.622, 9.087, 7.765], [9.237, 7.405, 10.551], [4.16, 0.255, 6.637], [5.475, 5.844, 8.662], [6.965, 2.026, 12.737], [4.175, 7.852, 7.243], [10.364, 5.351, 6.875], [8.543, 8.26, 6.712], [1.026, 4.237, 7.018], [1.794, 3.829, 13.114], [6.288, 3.532, 12.623], [4.233, 2.712, 5.493], [8.462, 4.77, 11.868], [5.255, 3.833, 6.108], [9.368, 3.261, 17.876], [7.146, 0.913, 23.247], [7.757, 2.89, 19.328], [7.149, 4.412, 23.257], [1.895, 0.911, 23.248], [8.886, 5.024, 15.116], [3.19, 9.653, 22.879], [10.632, 0.361, 15.894], [7.492, 6.295, 19.296], [9.916, 2.661, 21.488], [6.064, 0.72, 19.667], [3.112, 8.768, 15.24], [3.352, 4.345, 19.389], [9.587, 7.913, 23.3], [7.194, 6.159, 21.296], [5.054, 4.484, 17.889], [3.349, 0.983, 19.267], [7.191, 9.663, 21.29], [2.275, 6.093, 19.148], [6.295, 6.233, 17.698], [3.742, 6.081, 17.637], [6.051, 7.924, 19.616], [7.195, 2.669, 21.294], [1.259, 2.496, 17.29], [10.038, 7.862, 17.84], [1.943, 6.157, 21.296], [3.193, 2.657, 22.882], [7.147, 7.914, 23.249], [7.668, 9.806, 19.283], [6.142, 4.52, 19.634], [8.442, 9.659, 22.874], [4.663, 9.655, 21.488], [0.529, 0.911, 21.774], [8.443, 2.659, 22.878], [6.495, 9.662, 17.596], [8.443, 6.16, 22.881], [3.191, 6.155, 22.883], [0.528, 7.91, 21.775], [4.336, 7.907, 23.306], [4.959, 0.882, 17.973], [4.341, 4.405, 23.308], [0.643, 5.889, 17.885], [5.777, 7.907, 21.778], [0.785, 7.948, 19.601], [4.665, 6.157, 21.495], [10.005, 1.205, 17.61], [1.894, 7.907, 23.251], [0.532, 4.41, 21.778], [3.775, 2.813, 17.431], [2.208, 9.563, 19.023], [9.587, 0.907, 23.299], [9.914, 9.661, 21.482], [3.311, 7.847, 19.352], [4.335, 0.902, 23.301], [1.945, 2.667, 21.294], [10.556, 6.494, 12.914], [0.724, 4.242, 19.571], [3.91, 9.652, 17.721], [4.85, 7.841, 17.887], [5.782, 4.409, 21.782], [5.372, 1.376, 16.002], [2.231, 2.639, 19.141], [0.81, 0.872, 19.357], [4.667, 2.66, 21.494], [1.941, 9.658, 21.292], [9.59, 4.408, 23.302], [5.776, 0.907, 21.776], [8.642, 7.933, 19.384], [7.43, 6.16, 15.807], [1.898, 4.41, 23.256], [8.78, 4.672, 19.739], [9.915, 6.16, 21.492], [8.631, 1.127, 19.369], [6.565, 9.729, 14.839], [5.544, 9.741, 12.038], [6.187, 6.029, 11.595], [9.436, 5.132, 13.384], [6.782, 2.428, 15.916], [7.731, 9.776, 16.132], [7.456, 6.667, 13.825], [4.085, 1.309, 12.317], [8.831, 5.89, 17.695], [9.232, 9.769, 17.88], [6.337, 2.661, 17.966], [2.583, 2.51, 15.993], [5.918, 0.981, 12.233], [2.368, 7.689, 12.407], [2.917, 1.366, 10.071], [1.24, 8.951, 17.29], [1.578, 9.899, 15.282], [4.809, 8.793, 14.649], [2.712, 0.875, 15.452], [6.218, 4.33, 16.067]]}, "run_times": ["melt and quench of 2 cells with the learned potential PET-MAD, 64 runs (165 atoms): 2,270 to 5,485 s each on 4 vCPUs (AMD EPYC, Intel Xeon).", "r²SCAN relaxation, 128 runs (165 atoms): 124 to 843 s each on 16 vCPUs (AMD EPYC, Intel Xeon).", "HSE06 single point, 4 runs (165 atoms): 485 to 1,230 s each on 16 vCPUs (AMD EPYC, Intel Xeon)."]}